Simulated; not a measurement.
{"formula": "GdAl2", "space_group": "Fd-3m", "property": "relaxed structure and ground state", "method": {"name": "revPBE", "program": "dft", "in_general": "The crystal is relaxed with density functional theory in a plane-wave PAW code, using revPBE, a GGA functional, with spin. DFT starts from a learned potential's guess (PET-MAD or PET-OMat) where that lies near the starting structure, and from the starting structure too where the guess goes far. A few collinear magnetic orders are tried wherever a moment survives, and the relaxation keeps the starting symmetry unless such an order lowers it. All this is at 0 K, for perfectly ordered crystals, without zero-point energy, spin–orbit coupling, a Hubbard U or long-range dispersion forces."}, "values": {"volume_Å3_per_atom": 21.05, "density_g_per_cm3": 5.55, "formation_energy_eV_per_atom": -0.523, "band_gap_eV": 0.0, "magnetic_order": "ferromagnetic", "net_spin_moment_μB_per_formula_unit": 7.4, "largest_atomic_spin_moment_μB": 7.18}, "structure": {"origin_choice": 2, "cell": {"a": 7.965}, "sites": [["Gd", "8a", 0.125, 0.125, 0.125], ["Al", "16d", 0.5, 0.5, 0.5]], "relaxed_in": "revPBE", "starting_structure": "a calculated one from the Materials Project", "before_relaxation": {"space_group": "Fd-3m", "origin_choice": 2, "cell": {"a": 7.884}, "sites": [["Gd", "8a", 0.125, 0.125, 0.125], ["Al", "16d", 0.5, 0.5, 0.5]]}}, "notes_on_the_results": {"notes": ["Relaxed GdAl₂: space group Fd-3m, 6 atoms in the primitive cell, 21.05 Å³ per atom, 5.55 g/cm³", "Neighbours: Gd has 12 Al at 3.30 Å and 4 Gd at 3.45 Å. Al has 6 Al at 2.82 Å and 6 Gd at 3.30 Å [icosahedron].", "Formation energy: −0.523 eV per atom, from ferromagnetic hcp Gd (space group P6_3/mmc) and fcc Al (space group Fm-3m).", "Magnetism: ferromagnetic, with a net moment of 7.40 μB per formula unit (μ₀M = 1.366 T). The moments within atomic spheres, whose radii are about 0.4 of each atom's shortest bond and so grow with it, are Gd 7.18 μB.", "This is the lowest state found from six collinear starts. On the structure relaxed from parallel spins, rougher runs with fewer k-points give the states these energies in meV per Gd, by the share of Gd–Gd pairs that are opposed: parallel, 0; 1/4 at 3.45 Å and 7/12 at 6.60 Å, +16.1; 1/4 at 3.45 Å and 3/4 at 6.60 Å, +18.3; half at 3.45 Å and half at 6.60 Å, +28; all at 3.45 Å and all at 6.60 Å, +32. With each relaxed and with the full k-points, the best other state lies 14.8 meV per Gd higher. The list leaves out further states, from +47 up.", "Band gap (revPBE): none, so it is a metal. The density of states at the Fermi level, averaged over about 0.1 eV, is 0.55 per eV per atom. Its spin polarisation is 38%, in favour of the minority spin."]}, "run_times": {"this_calculation": ["revPBE single point, 10 runs (spin-polarised): from 6 s (6 atoms, 7×7×7 k-mesh, light settings) to 19 s (12 atoms, 216 k-points, light settings) on 4 vCPUs (AMD EPYC), summing to 1.8 min.", "revPBE single point, 3 runs (spin-polarised): from 8 s (12 atoms, 512 k-points) to 23 s (24 atoms, 108 k-points, light settings) on 16 vCPUs (AMD EPYC), summing to 49 s.", "revPBE relaxation (6 atoms, 7×7×7 k-mesh, spin-polarised, 4 steps): 11 s on 4 vCPUs (AMD EPYC).", "revPBE relaxation, 2 runs (spin-polarised, 4 steps): 22 s (24 atoms, 256 k-points) and 28 s (12 atoms, 512 k-points) on 16 vCPUs.", "revPBE single point with band energies (6 atoms, 1,024 k-points, bands at 72 k-points, spin-polarised): 9 s on 4 vCPUs (AMD EPYC).", "Together these used 35 vCPU-minutes."]}}